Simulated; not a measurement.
{"formula": "Pd3Sn2As", "space_group": "Cmc2_1", "property": "relaxed structure and formation energy", "method": {"name": "r²SCAN", "program": "dft", "known_error": "On alloys and other crystals with few anions or none in our tests, it missed measured formation enthalpies by 0.05 eV per atom and volumes by 1.5% on average. Its competing phases and elements may have used any of our builds. Put on one zero, their energies agreed within 0.13 meV per atom in nine of ten, but about one magnetic run in fifty ended in another state."}, "notes": ["A learned potential took the relaxation's first steps, and DFT finished it. No distortion of lower symmetry was looked for, except any that an order of spins or orbitals brings, so the crystal may be unstable against one.", "The values with spin–orbit coupling rest on a further run, with no atom moved. All the others leave it out.", "The hull is built from a list of measured and predicted phases of these elements, in the same method. Most of those were relaxed by a learned potential and then loosely by DFT, which in a few left the potential's cell as it was.", "In our tests the cohesive energies of 22 transition metals missed by 0.4 eV per atom on average, and a compound carries its elements' errors in proportion.", "The states at the Fermi level are averaged over about 0.1 eV.", "A label such as Pd1 counts that element's sites, in the structure's order.", "Our list of phases has no other structure of this formula, so none was compared.", "r²SCAN puts grey tin, the reference for Sn, about 0.1 eV per atom too far below white tin, the metal (against the real difference in Mehl et al., arXiv:2010.07168). So a metal's formation energy can be about 0.1 eV too high for each Sn atom, as our fit to measured intermetallics also finds, with a wide scatter. That changes its energy above the hull only where elemental Sn is a competing phase."], "values": {"formation_energy_eV_per_atom": -0.444, "energy_above_hull_meV_per_atom": 27, "cohesive_energy_eV_per_atom": 4.06, "band_gap_eV": 0.0, "states_at_fermi_level_per_eV_per_atom": 0.31, "unenhanced_sommerfeld_coefficient_mJ_per_K2_per_mol_of_atoms": 0.74, "density_g_per_cm3": 9.23, "volume_Å3_per_atom": 18.95, "magnetic_order": "none", "formation_energy_with_spin_orbit_eV_per_atom": -0.438, "band_gap_with_spin_orbit_eV": 0.0, "states_at_fermi_level_with_spin_orbit_per_eV_per_atom": 0.31, "dimensions_of_bonding": 3, "is_polar": true, "nearest_neighbours_Å": {"Pd–As": 2.48, "Pd–Sn": 2.64}, "neighbours": {"Pd1": "2 As at 2.48 and 2.62 Å, 4 Sn (2 at 2.74 and 2 at 2.80 Å) and 2 Pd at 2.91 Å", "Pd2": "2 As at 2.54 and 2.57 Å, 4 Sn at 2.64 to 3.10 Å and 3 Pd (2 at 2.89 and 1 at 3.15 Å)", "Sn": "6 Pd at 2.64 to 3.10 Å and 1 As at 3.22 Å [2 more As at 3.82 to 3.84 Å]", "As": "6 Pd at 2.48 to 2.62 Å and 2 Sn at 3.22 Å"}, "shortest_distances_of_other_pairs_Å": {"Sn–Sn": 3.51}, "lowest_mixture_of_other_formulas": [{"formula": "PdSn", "space_group": "Pnma", "share_of_atoms": 0.417, "formation_energy_eV_per_atom": -0.503, "structure_is_from": "the Materials Project"}, {"formula": "Pd5Sn3", "space_group": "C2/c", "share_of_atoms": 0.333, "formation_energy_eV_per_atom": -0.523, "structure_is_by_analogy": true}, {"formula": "PdAs2", "space_group": "Pa-3", "share_of_atoms": 0.25, "formation_energy_eV_per_atom": -0.345, "structure_is_from": "the Materials Project"}], "energy_above_that_mixture_meV_per_atom": 27}, "structure": {"cell": {"a": 11.662, "b": 6.879, "c": 5.668}, "sites": [["Pd", "4a", 0, 0.0467, 0], ["Pd", "8b", 0.1349, 0.4597, 0.0095], ["Sn", "8b", 0.1761, 0.1655, 0.7159], ["As", "4a", 0, 0.3005, 0.3102]], "relaxed_in": "r²SCAN", "before_relaxation": {"source": "a calculated one, made by putting other elements into a structure from the Materials Project or the Crystallography Open Database and relaxing it with the learned potential PET-OMat", "space_group": "Cmc2_1", "cell": {"a": 11.973, "b": 6.881, "c": 5.69}, "sites": [["Pd", "4a", 0, 0.0485, 0], ["Pd", "8b", 0.1341, 0.459, 0.0125], ["Sn", "8b", 0.1778, 0.161, 0.7186], ["As", "4a", 0, 0.3018, 0.315]]}}, "notes_on_the_results": {"notes": ["The formation energy is relative to fcc Pd (ferromagnetic in r²SCAN, unlike the real metal; the moments lower that metal by about 10 meV per Pd atom), grey Sn and black As (not its usual form).", "The relaxed crystal is itself among the listed phases, one built by analogy with a form of Pd₃Pb₂As.", "No lower state came from starting with parallel spins."]}, "run_times": {"relaxation_and_ground_state": ["The learned potential PET-MAD, first guess at the structure, which DFT may not use (12 atoms): 12 s on 4 vCPUs (AMD EPYC).", "r²SCAN single point, 5 runs (12 atoms): from 19 s (126 k-points, light settings) to 66 s (126 k-points, spin-polarised, light settings) on 4 vCPUs, summing to 2.8 min.", "r²SCAN relaxation (12 atoms, 200 k-points, 6 steps): 4 s on one H100 GPU.", "r²SCAN single point with band energies (12 atoms, 192 k-points, bands at 185 k-points): 1.8 min on 4 vCPUs (Intel Xeon 6975P-C).", "r²SCAN single point with density of states (12 atoms, 105 k-points, 840-point k-mesh for the density of states): 1.8 min on 4 vCPUs (Intel Xeon Platinum 8488C).", "r²SCAN+SOC single point with density of states (12 atoms, 105 k-points, 840-point k-mesh for the density of states): 54 s on 16 vCPUs (AMD EPYC).", "Together these used 41 vCPU-minutes and 4 s of an H100."]}}